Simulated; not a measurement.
{"material": "Mg₀.₁₈₇₅Zn₀.₈₁₂₅O/ZnO on Mg₀.₁₈₇₅Zn₀.₈₁₂₅O(0001)", "family": "junctions of wurtzite nitrides and oxides", "design": {"substrate": "Mg0.1875Zn0.8125O", "face": "0001", "first": "Mg0.1875Zn0.8125O", "second": "ZnO"}, "junction": "Mg₀.₁₈₇₅Zn₀.₈₁₂₅O/ZnO on Mg₀.₁₈₇₅Zn₀.₈₁₂₅O(0001)", "substrate": "Mg0.1875Zn0.8125O", "face": "0001", "method": "VASP. Each layer is strained to the substrate's lattice and relaxed in r²SCAN+rVV10. Its band edges are HSE06's, plus the shift that spin–orbit coupling gives the valence edge in r²SCAN. A superlattice of the two, relaxed in r²SCAN, lines them up. An alloy's conduction edge is the centre of its lowest unfolded valley.", "check_against_measurements": {"summary": "Against ten measured wurtzite junctions, all with GaN or ZnO as one side, changes in the barrier for holes were worse than predicting none. That comes from ScAlN on GaN, which missed a second-hand value (Jin et al., 2020, as quoted by Lonergan et al., 2026) by 0.79 eV. Our DFT code gives the same barrier within 0.01, and the cause is unchecked. Scandium was left out of these rules after that was seen. The other nine missed by 0.07 on average, where their measured barriers average only 0.11 and none is over 0.25, so they miss the bar too. Of four barriers for electrons, two came out at about half the measured value, and one at over twice it. Larger barriers are unchecked, and the gaps weren't scored.", "properties": {"barrier for electrons": {"bar": "missed, with only four measured junctions against the six needed, which were 0.18 eV off on barriers that average 0.33", "least_change_taken_as_resolved": "0.35 eV"}, "barrier for holes": {"bar": "missed, with an error in a change of 0.25 eV, or 0.09 without one junction with scandium, where predicting no change has 0.17 and the bar is half of that", "least_change_taken_as_resolved": "0.35 eV"}}, "failed": {"barrier for holes, counting one junction with scandium, which was then left out of the family": "an error in a change of 0.25 eV, against a bar of 0.09 and 0.17 for predicting no change"}}, "limits": "The atoms are at rest and the interfaces abrupt. Each layer is taken as coherent and uniform, whether or not it could be grown so. This method's gaps are mostly too small, by up to about 0.3 eV in cubic III–V compounds, 0.5 in cubic II–VI ones and 0.9 in ZnO, so it can close a narrow gap that is really open. On this polar face the layers' polarisation gives them fields. The barriers are the steps at the interfaces, without those. An alloy's small cell can split its top valence bands without any strain, which lifts its valence edge. The small cell also mixes the valleys, so the conduction edge can lie 0.3 eV above the cell's lowest level, and is then uncertain by about 0.1. The line-up is the mean over two cuts of the alloy's cell, of which the first is shown.", "definition": "A barrier is the step in energy that a carrier meets in passing from the first layer into the second, as the mean of the superlattice's two interfaces. For electrons it is the second layer's conduction edge less the first's, and for holes the first layer's valence edge less the second's.", "barriers_eV": {"HSE06": {"electrons": -0.269, "holes": -0.118}, "HSE06 with spin–orbit coupling": {"electrons": -0.269, "holes": -0.116}}, "alignment_as_calculated": "of type I, with both carriers in the second layer, though its smaller barrier is near enough to zero for the method's error to change the type", "fields_along_0001_in_the_superlattices_layers_MV_per_cm": [0.5, -0.4], "first_layer": {"material": "Mg0.1875Zn0.8125O", "cell": "one special quasirandom structure of 32 atoms", "unstrained_a_by_Vegards_law_A": 3.229, "mean_strain_in_plane_percent": 0.0, "strain_along_growth_axis_percent": -0.27, "mean_tensile_stress_in_plane_GPa": -0.5, "mean_bond_lengths_A": {"Mg–O": 1.957, "Zn–O": 1.971}, "band_gap_eV": {"HSE06": 2.879, "HSE06 with spin–orbit coupling": 2.857}, "HSE06_valleys_above_conduction_edge_eV": {"Γ": [0.0], "U": [4.62, 4.6, 4.62], "M": [5.2, 5.18, 5.2], "K": [6.39]}, "r2SCAN_splitting_of_top_two_valence_bands_by_strain_and_the_cells_low_symmetry_eV": 0.035, "structure_before_relaxing": {"cell_A": [[6.458, 0.0, 0.0], [-3.229, 5.593, 0.0], [0.0, 0.0, 10.422]], "symbols": ["Mg", "O", "Zn", "O", "Zn", "O", "Zn", "O", "Zn", "O", "Zn", "O", "Zn", "O", "Zn", "O", "Mg", "O", "Zn", "O", "Zn", "O", "Zn", "O", "Zn", "O", "Mg", "O", "Zn", "O", "Zn", "O"], "positions_A": [[0.0, 1.864, 1.303], [0.0, 1.864, 3.257], [1.614, 0.932, 3.908], [1.614, 0.932, 0.651], [0.0, 1.864, 6.514], [0.0, 1.864, 8.468], [1.614, 0.932, 9.119], [1.614, 0.932, 5.862], [-1.614, 4.661, 1.303], [-1.614, 4.661, 3.257], [0.0, 3.729, 3.908], [0.0, 3.729, 0.651], [-1.614, 4.661, 6.514], [-1.614, 4.661, 8.468], [0.0, 3.729, 9.119], [0.0, 3.729, 5.862], [3.229, 1.864, 1.303], [3.229, 1.864, 3.257], [4.844, 0.932, 3.908], [4.844, 0.932, 0.651], [3.229, 1.864, 6.514], [3.229, 1.864, 8.468], [4.844, 0.932, 9.119], [4.844, 0.932, 5.862], [1.614, 4.661, 1.303], [1.614, 4.661, 3.257], [3.229, 3.729, 3.908], [3.229, 3.729, 0.651], [1.614, 4.661, 6.514], [1.614, 4.661, 8.468], [3.229, 3.729, 9.119], [3.229, 3.729, 5.862]]}, "structure_after_relaxing": {"cell_A": [[6.458, 0.0, 0.0], [-3.229, 5.593, 0.0], [0.0, 0.0, 10.394]], "symbols": ["Mg", "O", "Zn", "O", "Zn", "O", "Zn", "O", "Zn", "O", "Zn", "O", "Zn", "O", "Zn", "O", "Mg", "O", "Zn", "O", "Zn", "O", "Zn", "O", "Zn", "O", "Mg", "O", "Zn", "O", "Zn", "O"], "positions_A": [[0.0, 1.861, 1.274], [-0.0, 1.866, 3.243], [1.626, 0.941, 3.884], [1.613, 0.946, 0.667], [0.0, 1.858, 6.486], [0.0, 1.858, 8.465], [1.613, 0.917, 9.087], [1.618, 0.93, 5.863], [-1.608, 4.678, 1.284], [-1.621, 4.663, 3.266], [-0.0, 3.733, 3.88], [0.0, 3.723, 0.667], [-1.62, 4.652, 6.482], [-1.617, 4.652, 8.457], [-0.0, 3.728, 9.085], [0.0, 3.723, 5.86], [3.229, 1.856, 1.269], [3.229, 1.881, 3.236], [4.832, 0.941, 3.884], [4.845, 0.946, 0.668], [3.229, 1.869, 6.497], [3.229, 1.862, 8.474], [4.845, 0.917, 9.087], [4.84, 0.93, 5.863], [1.608, 4.678, 1.284], [1.621, 4.663, 3.266], [3.229, 3.73, 3.874], [3.229, 3.725, 0.683], [1.62, 4.652, 6.482], [1.617, 4.652, 8.457], [3.229, 3.731, 9.1], [3.229, 3.723, 5.839]]}}, "second_layer": {"material": "ZnO", "cell": "four atoms", "unstrained_a_by_Vegards_law_A": 3.228, "mean_strain_in_plane_percent": 0.03, "strain_along_growth_axis_percent": -0.05, "mean_tensile_stress_in_plane_GPa": -0.0, "mean_bond_lengths_A": {"Zn–O": 1.97}, "band_gap_eV": {"HSE06": 2.492, "HSE06 with spin–orbit coupling": 2.472}, "HSE06_valleys_above_conduction_edge_eV": {"Γ": [0.0], "U": [4.82, 4.82, 4.82], "M": [5.34, 5.34, 5.34], "K": [6.87]}, "r2SCAN_splitting_of_top_two_valence_bands_eV": 0.036, "structure_before_relaxing": {"cell_A": [[3.229, 0.0, 0.0], [-1.614, 2.796, 0.0], [0.0, 0.0, 5.213]], "symbols": ["Zn", "O", "Zn", "O"], "positions_A": [[0.0, 1.864, 1.303], [0.0, 1.864, 3.258], [1.614, 0.932, 3.91], [1.614, 0.932, 0.652]]}, "structure_after_relaxing": {"cell_A": [[3.229, 0.0, 0.0], [-1.614, 2.796, 0.0], [0.0, 0.0, 5.211]], "symbols": ["Zn", "O", "Zn", "O"], "positions_A": [[0.0, 1.864, 1.292], [-0.0, 1.864, 3.268], [1.614, 0.932, 3.898], [1.615, 0.932, 0.662]]}}, "superlattice_before_relaxing": {"cell_A": [[6.458, 0.0, 0.0], [-3.229, 5.593, 0.0], [0.0, 0.0, 31.225]], "symbols": ["Mg", "O", "Zn", "O", "Zn", "O", "Zn", "O", "Zn", "O", "Zn", "O", "Zn", "O", "Zn", "O", "Mg", "O", "Zn", "O", "Zn", "O", "Zn", "O", "Zn", "O", "Mg", "O", "Zn", "O", "Zn", "O", "Mg", "O", "Zn", "O", "Zn", "O", "Zn", "O", "Mg", "O", "Zn", "O", "Zn", "O", "Mg", "O", "Zn", "O", "Zn", "O", "Zn", "O", "Zn", "O", "Zn", "O", "Zn", "O", "Zn", "O", "Zn", "O", "Zn", "O", "Zn", "O", "Zn", "O", "Zn", "O", "Zn", "O", "Zn", "O", "Zn", "O", "Zn", "O", "Zn", "O", "Zn", "O", "Zn", "O", "Zn", "O", "Zn", "O", "Zn", "O", "Zn", "O", "Zn", "O"], "positions_A": [[0.0, 1.861, 1.274], [-0.0, 1.866, 3.243], [1.626, 0.941, 3.884], [1.613, 0.946, 0.667], [0.0, 1.858, 6.486], [0.0, 1.858, 8.465], [1.613, 0.917, 9.087], [1.618, 0.93, 5.863], [-1.608, 4.678, 1.284], [-1.621, 4.663, 3.266], [-0.0, 3.733, 3.88], [0.0, 3.723, 0.667], [-1.62, 4.652, 6.482], [-1.617, 4.652, 8.457], [-0.0, 3.728, 9.085], [0.0, 3.723, 5.86], [3.229, 1.856, 1.269], [3.229, 1.881, 3.236], [4.832, 0.941, 3.884], [4.845, 0.946, 0.668], [3.229, 1.869, 6.497], [3.229, 1.862, 8.474], [4.845, 0.917, 9.087], [4.84, 0.93, 5.863], [1.608, 4.678, 1.284], [1.621, 4.663, 3.266], [3.229, 3.73, 3.874], [3.229, 3.725, 0.683], [1.62, 4.652, 6.482], [1.617, 4.652, 8.457], [3.229, 3.731, 9.1], [3.229, 3.723, 5.839], [0.0, 1.861, 11.668], [-0.0, 1.866, 13.637], [1.626, 0.941, 14.278], [1.613, 0.946, 11.062], [-1.608, 4.678, 11.679], [-1.621, 4.663, 13.66], [-0.0, 3.733, 14.274], [0.0, 3.723, 11.062], [3.229, 1.856, 11.664], [3.229, 1.881, 13.631], [4.832, 0.941, 14.278], [4.845, 0.946, 11.062], [1.608, 4.678, 11.679], [1.621, 4.663, 13.66], [3.229, 3.73, 14.268], [3.229, 3.725, 11.078], [0.0, 1.864, 16.884], [-0.0, 1.864, 18.859], [1.614, 0.932, 19.489], [1.615, 0.932, 16.254], [0.0, 1.864, 22.095], [-0.0, 1.864, 24.07], [1.614, 0.932, 24.7], [1.615, 0.932, 21.465], [0.0, 1.864, 27.306], [-0.0, 1.864, 29.282], [1.614, 0.932, 29.912], [1.615, 0.932, 26.676], [-1.614, 4.661, 16.884], [-1.615, 4.661, 18.859], [-0.0, 3.729, 19.489], [0.0, 3.729, 16.254], [-1.614, 4.661, 22.095], [-1.615, 4.661, 24.07], [-0.0, 3.729, 24.7], [0.0, 3.729, 21.465], [-1.614, 4.661, 27.306], [-1.615, 4.661, 29.282], [-0.0, 3.729, 29.912], [0.0, 3.729, 26.676], [3.229, 1.864, 16.884], [3.229, 1.864, 18.859], [4.843, 0.932, 19.489], [4.844, 0.932, 16.254], [3.229, 1.864, 22.095], [3.229, 1.864, 24.07], [4.843, 0.932, 24.7], [4.844, 0.932, 21.465], [3.229, 1.864, 27.306], [3.229, 1.864, 29.282], [4.843, 0.932, 29.912], [4.844, 0.932, 26.676], [1.615, 4.661, 16.884], [1.614, 4.661, 18.859], [3.229, 3.729, 19.489], [3.229, 3.729, 16.254], [1.615, 4.661, 22.095], [1.614, 4.661, 24.07], [3.229, 3.729, 24.7], [3.229, 3.729, 21.465], [1.615, 4.661, 27.306], [1.614, 4.661, 29.282], [3.229, 3.729, 29.912], [3.229, 3.729, 26.676]]}, "superlattice_after_relaxing": {"cell_A": [[6.458, 0.0, 0.0], [-3.229, 5.593, 0.0], [0.0, 0.0, 31.225]], "symbols": ["Mg", "O", "Zn", "O", "Zn", "O", "Zn", "O", "Zn", "O", "Zn", "O", "Zn", "O", "Zn", "O", "Mg", "O", "Zn", "O", "Zn", "O", "Zn", "O", "Zn", "O", "Mg", "O", "Zn", "O", "Zn", "O", "Mg", "O", "Zn", "O", "Zn", "O", "Zn", "O", "Mg", "O", "Zn", "O", "Zn", "O", "Mg", "O", "Zn", "O", "Zn", "O", "Zn", "O", "Zn", "O", "Zn", "O", "Zn", "O", "Zn", "O", "Zn", "O", "Zn", "O", "Zn", "O", "Zn", "O", "Zn", "O", "Zn", "O", "Zn", "O", "Zn", "O", "Zn", "O", "Zn", "O", "Zn", "O", "Zn", "O", "Zn", "O", "Zn", "O", "Zn", "O", "Zn", "O", "Zn", "O"], "positions_A": [[-0.0, 1.855, 1.273], [-0.0, 1.866, 3.236], [1.625, 0.941, 3.88], [1.613, 0.946, 0.665], [-0.0, 1.86, 6.486], [-0.0, 1.861, 8.466], [1.614, 0.921, 9.091], [1.617, 0.931, 5.859], [-1.61, 4.673, 1.278], [-1.625, 4.661, 3.261], [-0.0, 3.734, 3.876], [-0.0, 3.714, 0.665], [-1.619, 4.655, 6.482], [-1.616, 4.655, 8.457], [-0.0, 3.729, 9.09], [-0.0, 3.724, 5.857], [3.229, 1.849, 1.271], [3.229, 1.885, 3.233], [4.833, 0.941, 3.88], [4.845, 0.946, 0.665], [3.229, 1.872, 6.492], [3.229, 1.863, 8.469], [4.844, 0.921, 9.091], [4.84, 0.931, 5.859], [1.61, 4.673, 1.278], [1.624, 4.661, 3.261], [3.229, 3.731, 3.874], [3.229, 3.714, 0.676], [1.619, 4.655, 6.482], [1.616, 4.655, 8.457], [3.229, 3.731, 9.099], [3.229, 3.726, 5.834], [-0.0, 1.858, 11.671], [-0.0, 1.872, 13.632], [1.625, 0.947, 14.274], [1.613, 0.948, 11.065], [-1.61, 4.676, 11.679], [-1.626, 4.667, 13.659], [-0.0, 3.741, 14.272], [-0.0, 3.717, 11.065], [3.229, 1.851, 11.669], [3.229, 1.892, 13.63], [4.833, 0.947, 14.274], [4.845, 0.948, 11.065], [1.609, 4.676, 11.679], [1.625, 4.667, 13.659], [3.229, 3.737, 14.274], [3.229, 3.716, 11.076], [0.0, 1.87, 16.88], [0.0, 1.865, 18.858], [1.614, 0.933, 19.489], [1.616, 0.939, 16.252], [0.0, 1.861, 22.096], [0.0, 1.861, 24.074], [1.615, 0.929, 24.703], [1.615, 0.929, 21.467], [0.0, 1.862, 27.309], [0.0, 1.864, 29.288], [1.614, 0.925, 29.915], [1.615, 0.93, 26.68], [-1.62, 4.663, 16.882], [-1.615, 4.661, 18.859], [0.0, 3.729, 19.489], [0.0, 3.735, 16.252], [-1.614, 4.658, 22.097], [-1.614, 4.658, 24.074], [0.0, 3.725, 24.702], [0.0, 3.726, 21.467], [-1.615, 4.658, 27.305], [-1.616, 4.658, 29.282], [-0.0, 3.732, 29.914], [0.0, 3.725, 26.678], [3.229, 1.876, 16.886], [3.229, 1.866, 18.861], [4.844, 0.933, 19.489], [4.842, 0.939, 16.252], [3.229, 1.861, 22.096], [3.229, 1.861, 24.073], [4.844, 0.929, 24.703], [4.844, 0.929, 21.467], [3.229, 1.862, 27.311], [3.229, 1.865, 29.291], [4.844, 0.925, 29.915], [4.843, 0.93, 26.68], [1.62, 4.663, 16.882], [1.615, 4.661, 18.859], [3.229, 3.73, 19.491], [3.229, 3.733, 16.234], [1.615, 4.658, 22.097], [1.615, 4.658, 24.074], [3.229, 3.725, 24.701], [3.229, 3.726, 21.468], [1.615, 4.658, 27.305], [1.616, 4.658, 29.282], [3.229, 3.733, 29.92], [3.229, 3.725, 26.678]]}, "run_times": ["r²SCAN+rVV10 relaxation of a strained layer in VASP, 2 runs (4 to 32 atoms): 158 to 2,510 s each on 16 vCPUs (AMD EPYC).", "r²SCAN and HSE06 levels of a strained layer in VASP, 2 runs (4 to 32 atoms): 480 to 4,133 s each on 16 vCPUs (AMD EPYC).", "r²SCAN levels of a strained layer, without and with spin–orbit coupling, in VASP, 2 runs (4 to 32 atoms): 46 to 1,048 s each on 16 vCPUs (AMD EPYC).", "r²SCAN relaxation of the superlattice in VASP, 2 runs (96 atoms): 1,366 to 5,333 s each on 60 vCPUs (AMD EPYC)."]}